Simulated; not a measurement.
{"formula": "ZnSiO3", "space_group": "C2/c", "property": "orbital make-up of the electronic states", "method": {"name": "r²SCAN, with Löwdin's projections of the states", "program": "our DFT code", "known_error": "In our tests on 61 crystals, our DFT code and VASP agreed within 0.05 eV on a centre and 1 point on a share nine times in ten, but another choice of orbitals often changes a share by 10 to 60% of itself, and typically moves a centre by 0.1 eV, or by 0.3 for an early metal's d and 0.7 for a metal's p."}, "notes": ["Our DFT code projects the states on free atoms' orbitals, made orthogonal by Löwdin's method, and our own script averages over energy, so counts and shares are approximate.", "A shell's centre is the mean energy of the middle 80% of its filled states, over all its element's atoms, and its marks are the means around their 10% and 90% points. Its count includes its share of the bonds, so a formally empty shell has one too.", "What a shell has below the lowest energy that is counted, as in the 2s bands of N, O and F, is left out, so its count can be short.", "In our tests against measurement (in arXiv:1505.05245 and arXiv:2007.11150), r²SCAN put the d states of Zn and Cd 1.6 to 3.2 eV too high.", "Energies are from the valence-band top, and states are counted down to −12 eV, or −17 for Zn 3d. A shell may have gaps between its marks, so its centre is a mean and needn't be a level. Weight in a distant band can pull a mark far out, and the centre too.", "The shares of the highest filled and the lowest empty state are means over any states that are degenerate with them. Those within 0.3 eV can differ, since a flatter band nearby can outweigh that state.", "The remaining notes are on the crystal's structure and ground state.", "The measured crystal that matches it was made under high pressure, and may be only metastable at normal pressure.", "The gap in r²SCAN is typically 20 to 30% too narrow, by our tests."], "caution": "Some of these results are doubtful; see the notes after them.", "values": {"filled_shells": {"Zn 3d": {"electrons_per_atom": 9.9, "centre_eV": -3.92, "lower_mark_eV": -5.2, "upper_mark_eV": -1.8}, "Si 3p": {"electrons_per_atom": 0.9, "centre_eV": -4.61, "lower_mark_eV": -6.7, "upper_mark_eV": -1.8}, "O 2p": {"electrons_per_atom": 5.2, "centre_eV": -2.88, "lower_mark_eV": -6.3, "upper_mark_eV": -0.5}}, "shares_within_0.3_eV_of_the_valence_band_top_percent": {"O 2p": 78, "Zn 3d": 19, "Si 3p": 1, "the rest": 2}, "shares_within_0.3_eV_of_the_conduction_band_bottom_percent": {"O 2p": 6, "Zn 3d": 1, "Si 3p": 1, "the rest": 93}, "shares_of_the_highest_filled_state_percent": {"O 2p": 79, "Zn 3d": 18, "Si 3p": 1, "the rest": 2}, "shares_of_the_lowest_empty_state_percent": {"O 2p": 3, "Zn 3d": 1, "the rest": 95}}, "structure": {"cell": {"a": 9.8, "b": 9.205, "c": 5.294, "beta": 111.73}, "sites": [["Zn", "4e", 0, 0.109, 0.25], ["Zn", "4e", 0, 0.7661, 0.25], ["Si", "8f", 0.1976, 0.4154, 0.2334], ["O", "8f", 0.1207, 0.2606, 0.1253], ["O", "8f", 0.1231, 0.0865, 0.644], ["O", "8f", 0.1448, 0.4735, 0.4737]], "relaxed_in": "r²SCAN", "starting_structure": "a measured one from the Crystallography Open Database"}, "ground_state": {"method": "r²SCAN", "program": "our DFT code", "energy_above_hull_meV_per_atom": 28, "magnetic_order": "none"}, "notes_on_the_results": {"notes": ["The rest of the states lies in shells that aren't named, such as most elements' outer s, or in no orbital, as between the atoms. At the conduction-band bottom it is so large that the named shells are a poor description. Most metals' empty p shells aren't projected on, so their neighbours' counts and shares take in part of that weight."]}, "run_times": {"this_property": ["Our DFT code, r²SCAN single point with density of states (20 atoms, 80 k-points, 891-point k-mesh for the density of states): 30 s on 16 vCPUs (Intel Xeon)."]}}